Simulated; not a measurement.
{"formula": "Sc2RuAu", "space_group": "P4/mmm", "property": "Mössbauer parameters", "of": {"nucleus": "197Au"}, "method": {"name": "r²SCAN", "program": "dft", "known_error": "Those of linear gold(I) were 11 to 38% too small, and those of square-planar gold(III) up to 1.9 mm/s off, most of all where the measured one is near zero."}, "notes": ["Spin–orbit coupling is left out, which can move the gradients at and beside Au. In our tests it moved some heavy elements' by next to nothing, and Bi's in Bi₂Se₃ by over half.", "The line was fitted to shifts from −1.47 to +2.45 mm/s, so one outside that range may be further off."], "caution": "The crystal's structure or ground state is in some doubt; see the notes after the results.", "values": {"sites": {"Au": {"isomer_shift_mm_per_s": null, "quadrupole_splitting_mm_per_s": 0.92, "Vzz_1e21_V_per_m2": 8.72, "asymmetry": 0, "Vzz_axis": "along c"}}}, "structure": {"cell": {"a": 4.59, "c": 3.357}, "sites": [["Sc", "2e", 0, 0.5, 0.5], ["Ru", "1a", 0, 0, 0], ["Au", "1c", 0.5, 0.5, 0]], "relaxed_in": "r²SCAN", "starting_structure": "a calculated one from the Alexandria database"}, "ground_state": {"method": "r²SCAN", "program": "dft", "energy_above_hull_meV_per_atom": 71, "magnetic_order": "none"}, "notes_on_the_results": {"notes": ["The parameters are for atoms at rest. Velocities are for the γ ray of 77.3 keV. The splitting has the sign of eQVzz, for the ground level's tabulated quadrupole moment Q of +547 mb (Stone, IAEA, INDC(NDS)-0833, 2021).", "At Au the isomer shift comes out as +5.92 mm/s.", "By Löwdin's projections in the DFT code, Au's d orbitals hold 9.55 electrons, and dxy + dx²−y² − (dxz + dyz)/2 − dz² is −0.02, with z along the axis of Vzz. These counts move charge from anions to cations, so they compare only between sites with like neighbours, and to about 0.03 electron. A positive imbalance makes Vzz more positive, but uneven p orbitals, which aren't counted, often outweigh it.", "The isomer shift is against a source in Pt, from the density at the nucleus by a straight line that is fitted to the measured shifts of 12 sites. It misses those by nearly a fifth of their range, so the shift isn't given as a value.", "The remaining notes are on the crystal's structure and ground state.", "The crystal lies 71 meV per atom above another structure of this formula, one from Alexandria in space group P4/mmm too but with its atoms arranged differently."]}, "run_times": {"this_property": ["r²SCAN single point with electric field gradients (4 atoms, 13,872 k-points): 1.9 min on 4 vCPUs (Intel Xeon).", "r²SCAN single point with electric field gradients on a coarser k-mesh as a check (4 atoms, 5,408 k-points): 32 s on 4 vCPUs (Intel Xeon).", "r²SCAN single point (4 atoms, 2,800 k-points): 45 s on 4 vCPUs (Intel Xeon).", "Together these used 13 vCPU-minutes."]}}